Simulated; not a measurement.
{"formula": "HgAs2Cl6", "space_group": "C2/c", "property": "relaxed structure and formation energy", "method": {"name": "r²SCAN+rVV10", "program": "dft", "known_error": "On crystals of molecules or chains in our tests, it missed measured formation enthalpies by 0.07 eV per atom and volumes by 3% on average. Its competing phases and elements may have used any of our builds. Put on one zero, their energies agreed within 0.13 meV per atom in nine of ten, but about one magnetic run in fifty ended in another state."}, "notes": ["DFT took every step of the relaxation. No distortion of lower symmetry was looked for, except any that an order of spins or orbitals brings, so the crystal may be unstable against one.", "The values with spin–orbit coupling rest on a further run, with no atom moved. All the others leave it out.", "The hull is built from a list of measured and predicted phases of these elements, in the same method. Most of those were relaxed by a learned potential and then loosely by DFT, which in a few left the potential's cell as it was.", "The states at the Fermi level are averaged over about 0.1 eV.", "A label such as Cl1 counts that element's sites, in the structure's order.", "Our list of phases has no other structure of this formula, so none was compared."], "caution": "Some of these results are doubtful; see the notes after them.", "structure": {"cell": {"a": 14.173, "b": 13.808, "c": 5.568, "beta": 109.7}, "sites": [["Hg", "4e", 0, 0.0001, 0.25], ["As", "8f", 0.1183, 0.3739, 0.603], ["Cl", "8f", 0.1205, 0.3872, 0.1964], ["Cl", "8f", 0.1009, 0.2173, 0.6036], ["Cl", "8f", 0.2205, 0.1129, 0.2027]], "relaxed_in": "r²SCAN+rVV10", "before_relaxation": {"source": "a calculated one from the Alexandria database", "space_group": "C2/c", "cell": {"a": 16.019, "b": 17.17, "c": 5.65, "beta": 101.69}, "sites": [["Hg", "4e", 0, 0.0584, 0.25], ["As", "8f", 0.1343, 0.3802, 0.6663], ["Cl", "8f", 0.0984, 0.4088, 0.0217], ["Cl", "8f", 0.1273, 0.253, 0.6816], ["Cl", "8f", 0.2273, 0.1029, 0.2286]]}}, "values": {"formation_energy_eV_per_atom": -0.741, "energy_above_hull_meV_per_atom": 95, "cohesive_energy_eV_per_atom": 2.38, "band_gap_eV": 0.0, "states_at_fermi_level_per_eV_per_atom": 0.2, "unenhanced_sommerfeld_coefficient_mJ_per_K2_per_mol_of_atoms": 0.48, "density_g_per_cm3": 3.65, "volume_Å3_per_atom": 28.5, "magnetic_order": "none", "formation_energy_with_spin_orbit_eV_per_atom": -0.737, "band_gap_with_spin_orbit_eV": 0.0, "states_at_fermi_level_with_spin_orbit_per_eV_per_atom": 0.2, "dimensions_of_bonding": 1, "is_polar": false, "nearest_neighbours_Å": {"As–Cl": 2.18, "Hg–Hg": 2.78}, "neighbours": {"Hg": "2 Hg at 2.78 Å (180° apart)", "As": "3 Cl (2 at 2.18 and 1 at 2.28 Å) [AsCl₃ trigonal pyramid]", "Cl1": "1 As at 2.28 Å", "Cl2": "1 As at 2.18 Å", "Cl3": "1 As at 2.18 Å"}, "lowest_mixture_of_other_formulas": [{"formula": "AsCl3", "space_group": "P2_12_12_1", "share_of_atoms": 0.741, "formation_energy_eV_per_atom": -0.905, "structure_is_from": "the Materials Project"}, {"formula": "Hg2AsCl2", "space_group": "C2/m", "share_of_atoms": 0.185, "formation_energy_eV_per_atom": -0.599, "structure_is_from": "the Materials Project"}, {"formula": "HgCl", "space_group": "I4/mmm", "share_of_atoms": 0.074, "formation_energy_eV_per_atom": -0.738, "structure_is_from": "the Materials Project"}], "energy_above_that_mixture_meV_per_atom": 95}, "notes_on_the_results": {"notes": ["The crystal's relaxation moved far from the starting structure.", "The strongest bonds, judged by their lengths, form chains and separate AsCl₃ groups, and the shortest contact between those is As–Cl at 3.23 Å. That joins two of one kind of part, and not parts of different kinds.", "The formation energy is relative to solid Hg, grey As and Cl₂ molecules.", "No lower state came from starting with parallel spins.", "Its electrons could fill whole bands, but these overlap the next by at least 0.92 eV."]}, "run_times": {"relaxation_and_ground_state": ["The learned potential PET-MAD, first guess at the structure, which DFT may not use (18 atoms): 10 s on 4 vCPUs (AMD EPYC).", "r²SCAN+rVV10 single point, 5 runs (18 atoms): from 5 s (36 k-points, spin-polarised, light settings) to 22 s (16 k-points, spin-polarised) on 16 vCPUs, summing to 59 s.", "r²SCAN+rVV10 single point (18 atoms, 36 k-points, light settings): 17 s on 4 vCPUs (Intel Xeon).", "r²SCAN+rVV10 relaxation, 7 runs (18 atoms): from 12 s (36 k-points, 9 steps) to 56 s (200 k-points, 6 steps) on 16 vCPUs, summing to 3.1 min.", "r²SCAN+rVV10 single point with band energies (18 atoms, 105 k-points, bands at 156 k-points): 14 s on 16 vCPUs (AMD EPYC).", "r²SCAN+rVV10 single point with density of states (18 atoms, 36 k-points, 288-point k-mesh for the density of states): 10 s on 16 vCPUs (AMD EPYC).", "r²SCAN+rVV10+SOC single point with density of states (18 atoms, 36 k-points, 288-point k-mesh for the density of states): 84 s on 16 vCPUs (Intel Xeon).", "Together these used 96 vCPU-minutes."]}}